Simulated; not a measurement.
{"formula": "WAl14", "space_group": "P4_2/mnm", "property": "electric field gradients and quadrupole couplings", "method": {"name": "r²SCAN", "program": "dft", "known_error": "In our tests on 74 crystals, 83 quadrupole couplings of various elements lay typically 10% from the measured ones, and within 25% four times in five, though small ones can be far off."}, "notes": ["The gradients are for atoms at rest. Vzz is the tensor's principal value of largest size. A coupling is the size of eQVzz/h, for the isotope's tabulated quadrupole moment Q (Stone, IAEA, INDC(NDS)-0833, 2021). A site's number counts its element's sites in the structure's order.", "Spin–orbit coupling is left out, which can move the gradients at and beside W. In our tests it moved some heavy elements' by next to nothing, and Bi's in Bi₂Se₃ by over half."], "caution": "Some of these results are doubtful; see the notes after them.", "structure": {"cell": {"a": 9.632, "c": 5.167}, "sites": [["W", "2a", 0, 0, 0], ["Al", "4f", 0.4035, 0.4035, 0], ["Al", "8i", 0.0726, 0.7337, 0], ["Al", "8i", 0.1302, 0.455, 0], ["Al", "8j", 0.1739, 0.1739, 0.2513]], "relaxed_in": "r²SCAN", "starting_structure": "a calculated one from the Open Quantum Materials Database"}, "values": {"sites": {"W": {"Vzz_1e21_V_per_m2": null}, "Al1": {"Vzz_1e21_V_per_m2": -0.96, "asymmetry": 0.37, "Vzz_axis": "along c", "isotope": "27Al", "quadrupole_coupling_size_MHz": 3.41, "highest_NQR_line_MHz": 0.998}, "Al2": {"Vzz_1e21_V_per_m2": -2.29, "asymmetry": 0.24, "Vzz_axis": "at right angles to c", "isotope": "27Al", "quadrupole_coupling_size_MHz": 8.1, "highest_NQR_line_MHz": 2.4}, "Al3": {"Vzz_1e21_V_per_m2": -1.76, "asymmetry": 0.26, "Vzz_axis": "at right angles to c", "isotope": "27Al", "quadrupole_coupling_size_MHz": 6.24, "highest_NQR_line_MHz": 1.85}, "Al4": {"Vzz_1e21_V_per_m2": -2.67, "asymmetry": 0.52, "Vzz_axis": "at 40° to its shortest bond (to Al)", "isotope": "27Al", "quadrupole_coupling_size_MHz": 9.45, "highest_NQR_line_MHz": 2.7}}}, "ground_state": {"method": "r²SCAN", "program": "dft", "energy_above_hull_meV_per_atom": 103, "magnetic_order": "none"}, "notes_on_the_results": {"notes": ["In 10²¹ V/m², Vzz comes out as −0.13 (asymmetry 0.70) at W. That isn't given as a value, since it changes much with the k-points.", "At Al1, a coarser mesh of k-points changes the gradient by 5%.", "By Löwdin's projections, Al2's p orbital along the axis of Vzz holds 0.77 electrons, and the two across it 0.66 each on average; Al3's p orbital along the axis of Vzz holds 0.75 electrons, and the two across it 0.67 each on average; Al4's p orbital along the axis of Vzz holds 0.75 electrons, and the two across it 0.66 each on average. These counts move charge from anions to cations, so they compare only between sites with like neighbours, and to about 0.03 electron. In our tests an imbalance of under 0.2 electron followed the gradient poorly."]}, "run_times": {"this_property": ["r²SCAN single point with electric field gradients, 2 runs (30 atoms): 4 s (108 k-points) and 11 s (250 k-points) on 16 vCPUs.", "r²SCAN single point (30 atoms, 180 k-points): 8 s on 16 vCPUs (AMD EPYC).", "Together these used 6.1 vCPU-minutes."]}}